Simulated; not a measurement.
{"material": "P-3m1 Sc₂C(0001) on P6₃/mmc Co(0001)", "family": "joints between two conductors", "design": {"substrate": "Co", "film": "Sc2C", "fit": 1}, "method": "One abrupt interface between two stoichiometric slabs in vacuum, at 0 K, with the film strained to the substrate. Indices are on the axes of each space group's standard setting. Each crystal was relaxed beforehand in r²SCAN+rVV10 in VASP. The learned potential PET-MAD ranked its faces and endings, and with D3 chose the arrangement, and but for magnetic metals and some other magnets set the film's thinning and inner displacements and each slab's far face, which DFT holds as they are. r²SCAN+rVV10 in our DFT code (PAW, 480 eV, dipole correction) relaxed up to 6 Å on each side of the interface, and the same atoms of each slab alone, for up to three pairs of endings. The values are those of the pair with the highest work of separation less the cost of its two cuts, which is the potential's less what the bare slabs gain in DFT.", "check_against_measurements": {"summary": "The works were compared with published values for 30 pairs. The 6 pairs of solid elements, whose values rest on estimated surface energies, were 0.27 J/m² off (root mean square), but the 24 of a metal on a carbide, nitride or boride, mostly measured as liquid drops and then raised by 28% (the median by which the solid metals' calculated surface energies exceed their liquids' measured surface tensions), were 1.3 J/m² too high on average, and their differences hardly beat predicting none (1.15 against 1.26 J/m²). The work functions of 41 faces, nearly all of elements, were 0.31 eV off, and 0.11 eV too low on average. Works between other compounds, and the distance, are unchecked. About a fifth of the library was added after this comparison: most of its magnets, ordered alloys and semimetals, every crystal of over 24 atoms, and those with Pr, Nd or a noble gas.", "properties": {"work of separation": {"bar": "missed, with an error in a change of 1.18 J/m², against a bar of 0.45 and 1.44 for predicting no change", "least_change_taken_as_resolved": "1.45 J/m²"}, "contact potential": {"bar": "missed, with an error in a change of 0.41 eV, against a bar of 0.30 and 0.82 for predicting no change", "least_change_taken_as_resolved": "0.45 eV"}}}, "warnings": ["Nothing tests how far the two crystals would react in time, or whether this interface could be grown. Other faces, endings or oxygen contents can give very different values."], "substrate": {"formula": "Co", "space_group": "P6_3/mmc", "lattice_lengths_A": [2.466, 2.466, 4.003], "face": "(0001)", "cells_in_the_ending": 1, "outer_planes_before_relaxing": "Co, Co at 2.0 Å", "bare_work_function_eV": 5.07}, "film": {"formula": "Sc2C", "space_group": "P-3m1", "lattice_lengths_A": [3.322, 3.322, 5.645], "face": "(0001)", "cells_in_the_ending": 1, "outer_planes_before_relaxing": "Sc, C at 1.2 Å, Sc at 2.5 Å", "on_the_relaxed_bare_face": "each element's outermost atom lies at a depth of 0.0 Å for Sc and 1.1 Å for C", "note": "The lattice lengths are the unstrained crystal's, and the bare levels the strained film's.", "bare_work_function_eV": 4.34}, "fit": "4 cells of Sc₂C(0001) on 7 of Co(0001), with [1-210] along [5-4-10], in 36.9 Å² and 78 atoms; the film is strained by −1.8% and −1.8% in the plane and +0.5% along its normal", "values": {"work_of_separation_J_per_m2": 4.06, "shortest_distance_across_A": 2.6, "contact_potential_eV": -0.73}, "standard_errors": {}, "definitions": {"work_of_separation_J_per_m2": "The energy to part the interface into two relaxed slabs, with the film still strained.", "shortest_distance_across_A": "The shortest distance between an atom of the substrate and one of the film.", "contact_potential_eV": "The film's work function less the substrate's, on the bare faces that join."}, "search": ["the learned potential PET-MAD, with D3's dispersion, relaxed 32 placings, and has a work of separation of 4.68 J/m² for this one", "Co ends, before relaxing and in one cell of its face, in Co, Co at 2.0 Å", "Sc₂C ends, before relaxing and in one cell of its face, in Sc, C at 1.2 Å, Sc at 2.5 Å", "the potential has no spin, and was given Ni in place of Co", "in the search, ferromagnetic Co kept its bulk's structure throughout"], "other_endings": [], "bonding": "shortest distance across 2.60 Å (Sc–Co, the film's atom first); contacts within 1.17 times their covalent radii and 0.7 Å of both atoms' shortest: Sc–Co 38.0 per nm² at 2.60–3.33 Å", "structure": {"cell_A": [[-1.233, 6.408, 0.0], [-4.933, -4.272, 0.0], [0.0, 0.0, 40.32]], "symbols": "Co Co Co Co Co Co Co Co Co Co Co Co Co Co Co Co Co Co Co Co Co Co Co Co Co Co Co Co Co Co Co Co Co Co Co Co Co Co Co Co Co Co Sc C Sc Sc C Sc Sc C Sc Sc C Sc Sc C Sc Sc C Sc Sc C Sc Sc C Sc Sc C Sc Sc C Sc Sc C Sc Sc C Sc", "substrate_atoms": 42, "positions_from_the_learned_potential_A": [[-3.7, -0.71, 7.2], [-2.47, -1.42, 9.2], [-3.7, -0.71, 11.21], [-2.47, -1.42, 13.21], [-3.7, -0.71, 15.21], [-2.47, -1.42, 17.21], [-4.93, 1.42, 7.2], [-3.7, 0.71, 9.2], [-4.93, 1.42, 11.21], [-3.7, 0.71, 13.21], [-4.93, 1.42, 15.21], [-3.7, 0.71, 17.21], [-2.47, 1.42, 7.2], [-1.23, 0.71, 9.2], [-2.47, 1.42, 11.21], [-1.23, 0.71, 13.21], [-2.47, 1.42, 15.21], [-1.23, 0.71, 17.21], [-3.7, 3.56, 7.2], [-2.47, 2.85, 9.2], [-3.7, 3.56, 11.21], [-2.47, 2.85, 13.21], [-3.7, 3.56, 15.21], [-2.47, 2.85, 17.21], [-4.93, -2.85, 7.2], [-4.93, 2.85, 9.2], [-4.93, -2.85, 11.21], [-4.93, 2.85, 13.21], [-4.93, -2.85, 15.21], [-4.93, 2.85, 17.21], [-1.23, 3.56, 7.2], [-4.93, -1.42, 9.2], [-1.23, 3.56, 11.21], [-4.93, -1.42, 13.21], [-1.23, 3.56, 15.21], [-4.93, -1.42, 17.21], [-1.23, -0.71, 7.2], [-1.23, 4.98, 9.2], [-1.23, -0.71, 11.21], [-1.23, 4.98, 13.21], [-1.23, -0.71, 15.21], [-1.23, 4.98, 17.21], [-1.05, 2.23, 33.12], [-1.67, 0.45, 31.92], [-2.91, 1.88, 30.65], [-1.06, 2.23, 27.62], [-1.68, 0.45, 26.37], [-2.91, 1.87, 25.12], [-1.05, 2.25, 21.98], [-1.66, 0.47, 20.81], [-2.91, 1.87, 19.49], [-4.14, 3.3, 33.12], [-4.75, 1.52, 31.92], [-4.76, -3.46, 30.65], [-4.15, 3.29, 27.62], [-4.76, 1.52, 26.37], [-4.76, -3.47, 25.12], [-4.14, 3.31, 21.99], [-4.76, 1.54, 20.81], [-4.76, -3.44, 19.49], [-1.67, 5.43, 33.12], [-2.29, 3.65, 31.92], [-2.29, -1.33, 30.65], [-1.68, 5.43, 27.62], [-2.3, 3.65, 26.37], [-2.3, -1.33, 25.12], [-1.67, 5.44, 21.99], [-2.28, 3.66, 20.81], [-2.27, -1.31, 19.53], [-3.52, 0.09, 33.12], [-4.14, -1.68, 31.92], [-5.37, -0.26, 30.65], [-3.53, 0.09, 27.62], [-4.15, -1.69, 26.37], [-5.38, -0.26, 25.12], [-3.52, 0.12, 21.99], [-4.13, -1.66, 20.81], [-5.37, -0.24, 19.48]], "relaxed_positions_A": [[-3.7, -0.71, 7.2], [-2.47, -1.42, 9.2], [-3.7, -0.71, 11.21], [-2.47, -1.42, 13.16], [-3.72, -0.69, 15.19], [-2.49, -1.43, 17.03], [-4.93, 1.42, 7.2], [-3.7, 0.71, 9.2], [-4.93, 1.42, 11.21], [-3.7, 0.72, 13.16], [-4.94, 1.42, 15.22], [-3.72, 0.66, 17.24], [-2.47, 1.42, 7.2], [-1.23, 0.71, 9.2], [-2.47, 1.42, 11.21], [-1.24, 0.72, 13.17], [-2.48, 1.44, 15.25], [-1.29, 0.72, 17.22], [-3.7, 3.56, 7.2], [-2.47, 2.85, 9.2], [-3.7, 3.56, 11.21], [-2.46, 2.85, 13.17], [-3.7, 3.54, 15.18], [-2.42, 2.92, 17.19], [-4.93, -2.85, 7.2], [-4.93, 2.85, 9.2], [-4.93, -2.85, 11.21], [-4.94, 2.85, 13.16], [-4.93, -2.86, 15.25], [-4.84, 2.84, 17.2], [-1.23, 3.56, 7.2], [-4.93, -1.42, 9.2], [-1.23, 3.56, 11.21], [-4.93, -1.43, 13.17], [-1.21, 3.58, 15.24], [-4.93, -1.49, 17.22], [-1.23, -0.71, 7.2], [-1.23, 4.98, 9.2], [-1.23, -0.71, 11.21], [-1.23, 4.98, 13.16], [-1.22, -0.71, 15.2], [-1.27, 5.06, 17.23], [-1.06, 2.24, 33.25], [-1.67, 0.46, 32.06], [-2.91, 1.89, 30.78], [-1.06, 2.24, 27.75], [-1.68, 0.46, 26.5], [-2.92, 1.88, 25.25], [-1.06, 2.24, 22.1], [-1.68, 0.46, 20.87], [-2.92, 1.88, 19.62], [-4.14, 3.31, 33.25], [-4.76, 1.53, 32.06], [-4.76, -3.45, 30.78], [-4.15, 3.3, 27.75], [-4.76, 1.53, 26.5], [-4.77, -3.46, 25.25], [-4.14, 3.31, 22.1], [-4.76, 1.53, 20.9], [-4.76, -3.46, 19.62], [-1.67, 5.44, 33.25], [-2.29, 3.66, 32.06], [-2.29, -1.32, 30.78], [-1.68, 5.44, 27.75], [-2.3, 3.66, 26.5], [-2.3, -1.32, 25.25], [-1.68, 5.44, 22.11], [-2.3, 3.67, 20.87], [-2.29, -1.31, 19.62], [-3.52, 0.1, 33.25], [-4.14, -1.67, 32.06], [-5.37, -0.25, 30.78], [-3.53, 0.1, 27.75], [-4.15, -1.68, 26.5], [-5.38, -0.25, 25.25], [-3.53, 0.11, 22.11], [-4.14, -1.67, 20.87], [-5.37, -0.23, 19.62]], "largest_force_eV_per_A": 0.024}, "run_times": ["structure search with the learned potential PET-MAD and D3 (78 atoms): 87 s on 16 vCPUs (Intel Xeon).", "r²SCAN+rVV10 relaxation of a slab in our DFT code, 2 runs (42 to 78 atoms): 163 to 2,522 s each on 16 vCPUs (AMD EPYC).", "r²SCAN+rVV10 single point of a slab in our DFT code, 2 runs (42 to 78 atoms): 223 to 1,597 s each on 16 vCPUs (AMD EPYC, Intel Xeon).", "r²SCAN+rVV10 relaxation of a slab in our DFT code (36 atoms): 187 s on 16 vCPUs (Intel Xeon).", "r²SCAN+rVV10 single point of a slab in our DFT code (36 atoms): 71 s on 16 vCPUs (AMD EPYC)."]}